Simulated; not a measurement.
{"material": "amorphous Al₀.₅P₀.₅O₁.₄₅N₀.₃₆ on InGaAs₂", "family": "amorphous insulators on silicon, germanium and other cubic channels", "design": {"channel": "InGaAs2", "host": "P", "guest": "Al", "share": 0.5, "nitrogen": 0.2}, "what": "one periodic stack of amorphous Al₀.₅P₀.₅O₁.₄₅N₀.₃₆ and InGaAs₂(001), with two interfaces", "formula": "Al30Ga24In24As40N24O96P30", "method": "A stack is periodic, with two abrupt interfaces on InGaAs₂(001), and has no native oxide, interlayer, hydrogen or fixed charge. Both of the channel's faces end in Ga and In. The insulator has just enough extra anions to take the electrons of the faces' cut bonds. The channel is an unstrained, ordered cell of eight atoms, and not a random alloy. The insulator was melted and quenched between the faces by the learned potential PET-MAD, with every mass set to 25 u, under restraints that keep the channel whole, its back bonds free of anions, the anions apart and the film unpolarised. Then r²SCAN relaxed it for up to about eight steps at one k-point, with the channel's inner planes held, and lined up the two sides by the potentials at their atoms. The insulator's edges are medians over 6 cells of the glass alone, which PET-MAD quenched and r²SCAN relaxed. They are from PBE0 with 1/ε∞ of exact exchange, in one snapshot of PET-MAD's zero-point and 300 K vibrations. The channel's edges are HSE06's at r²SCAN's lattice, with the valence edge raised as spin–orbit coupling raises r²SCAN's. The code is our DFT code, but for the channel's lattice and spin–orbit shift and the glass's ε∞, which are VASP's.", "check_against_measurements": {"summary": "This method failed its check, against internal photoemission from one group on 12 channels and photoemission from seven groups on silicon. Between channels, a change in the insulator's conduction edge over the channel's valence edge was 0.68 eV off (root mean square), where 0.5 was allowed and predicting no change gives 0.70. A change of insulator was 0.69 eV off for electrons, against 0.64, and 0.87 for holes, against 0.92. Without silica, both were about twice as far off as predicting no change. Against internal photoemission, the conduction edges of insulators other than silica lay 0.5 eV too low on silicon, on average, and 0.5 eV too high on germanium. Barriers for holes were 0.7 eV too high on average, and Al₂O₃'s and HfO₂'s on silicon 0.9 to 2.3 eV too high. Nine of the alloy channels weren't compared, SiGe among them. The channel's gap, which the barrier for electrons subtracts, is unchecked, as are the density, the permittivity and the bonds.", "properties": {}}, "caveats": ["The potential feels no long-range field, and it sets where the ions near the interface end up, and so the interface's dipole. Melting eight pairs again in r²SCAN moved their mean barriers by up to 0.7 eV, and the standard errors leave that out.", "A stack has a gap if r²SCAN gives it over 0.3 eV at its one k-point. The others are averaged in, and the mean is unsound if they are the majority.", "By our own rule, a cell is partly crystallised if its cations' strongest Bragg peak is over half a perfect crystal's. Glassy ones have 0.15 to 0.4 of it, and some lie between.", "The hybrid's gaps of these glasses can miss those of real films by about 2 eV either way. Silica's is 9.9 eV against a measured 8.9 (Afanas'ev and Stesmans, 2000)."], "against_photoemission": "This very pair wasn't compared. In the check's Al₂O₃ on InGaAs₂, the insulator's conduction edge over the channel's valence edge is 0.27 eV below one group's measured value, and the barrier for holes is 1.33 eV above what follows from that group's gap of the insulator. Nitrogen moves the valence edge, and this design may miss by another amount.", "this_stack": {"electron_barrier_ev": 3.533, "hole_barrier_ev": 3.315, "r2scan_gap_at_one_k_point_ev": 0.286}, "mean_of_all_stacks": {"electron_barrier_ev": 4.229, "hole_barrier_ev": 2.625, "percent_with_a_gap": 60.0}, "partly_crystallised": false, "strongest_bragg_peak_of_the_cations": 0.217, "mean_atom_of_the_channel_faces": {"bonds_to_insulator_anions": 2.188, "bonds_to_insulator_cations": 0.125, "bonds_along_the_face": 0.0, "share_with_under_four_bonds": 0.0}, "largest_force_left_ev_angstrom": 0.102, "quench_ps": 14.7, "structure_from_learned_potential": {"lattice_angstrom": [[11.782, 0.0, 0.0], [0.0, 11.782, 0.0], [0.0, 0.0, 32.917]], "sites_fractional": [["Ga", 0.0426, 0.0377, 0.4407], ["In", 0.2543, 0.2595, 0.437], ["Ga", 0.0229, 0.547, 0.4484], ["In", 0.2214, 0.7611, 0.452], ["Ga", 0.5265, 0.0359, 0.4429], ["In", 0.7186, 0.2437, 0.4448], ["Ga", 0.4562, 0.4962, 0.4564], ["In", 0.7373, 0.7897, 0.4588], ["As", 0.1088, 0.3918, 0.4015], ["As", 0.393, 0.1332, 0.3971], ["As", 0.1148, 0.8819, 0.3985], ["As", 0.378, 0.6415, 0.4078], ["As", 0.602, 0.3941, 0.4051], ["As", 0.8895, 0.1441, 0.4026], ["As", 0.6153, 0.8814, 0.3991], ["As", 0.876, 0.6488, 0.4091], ["Ga", 0.0034, 0.2592, 0.3577], ["In", 0.2557, 0.0031, 0.3568], ["Ga", 0.9959, 0.7544, 0.3585], ["In", 0.2563, 0.5088, 0.3599], ["Ga", 0.5071, 0.2601, 0.3568], ["In", 0.7599, 0.006, 0.36], ["Ga", 0.5011, 0.7503, 0.3596], ["In", 0.7523, 0.508, 0.3619], ["As", 0.1151, 0.125, 0.3132], ["As", 0.385, 0.375, 0.3132], ["As", 0.1151, 0.625, 0.3132], ["As", 0.385, 0.875, 0.3132], ["As", 0.6151, 0.125, 0.3132], ["As", 0.885, 0.375, 0.3132], ["As", 0.6151, 0.625, 0.3132], ["As", 0.885, 0.875, 0.3132], ["Ga", 0.0, 0.0, 0.2684], ["In", 0.25, 0.25, 0.2684], ["Ga", 0.0, 0.5, 0.2684], ["In", 0.25, 0.75, 0.2684], ["Ga", 0.5, 0.0, 0.2684], ["In", 0.75, 0.25, 0.2684], ["Ga", 0.5, 0.5, 0.2684], ["In", 0.75, 0.75, 0.2684], ["As", 0.1151, 0.375, 0.2237], ["As", 0.385, 0.125, 0.2237], ["As", 0.1151, 0.875, 0.2237], ["As", 0.385, 0.625, 0.2237], ["As", 0.6151, 0.375, 0.2237], ["As", 0.885, 0.125, 0.2237], ["As", 0.6151, 0.875, 0.2237], ["As", 0.885, 0.625, 0.2237], ["Ga", 0.0, 0.25, 0.179], ["In", 0.25, 0.0, 0.179], ["Ga", 0.0, 0.75, 0.179], ["In", 0.25, 0.5, 0.179], ["Ga", 0.5, 0.25, 0.179], ["In", 0.75, 0.0, 0.179], ["Ga", 0.5, 0.75, 0.179], ["In", 0.75, 0.5, 0.179], ["As", 0.1151, 0.125, 0.1342], ["As", 0.385, 0.375, 0.1342], ["As", 0.1151, 0.625, 0.1342], ["As", 0.385, 0.875, 0.1342], ["As", 0.6151, 0.125, 0.1342], ["As", 0.885, 0.375, 0.1342], ["As", 0.6151, 0.625, 0.1342], ["As", 0.885, 0.875, 0.1342], ["Ga", 0.0047, 0.9995, 0.0917], ["In", 0.2473, 0.2485, 0.0875], ["Ga", 0.9994, 0.5047, 0.0899], ["In", 0.2551, 0.7492, 0.0881], ["Ga", 0.4941, 0.0048, 0.0893], ["In", 0.7442, 0.2519, 0.0902], ["Ga", 0.5043, 0.4989, 0.0907], ["In", 0.7592, 0.7415, 0.0892], ["As", 0.1148, 0.3886, 0.0452], ["As", 0.3756, 0.1173, 0.0408], ["As", 0.1261, 0.8902, 0.0458], ["As", 0.4058, 0.6302, 0.0474], ["As", 0.6165, 0.3773, 0.0433], ["As", 0.8892, 0.1286, 0.0514], ["As", 0.6257, 0.8792, 0.0488], ["As", 0.886, 0.6169, 0.0386], ["Ga", 0.9638, 0.2852, 0.0079], ["In", 0.253, 0.9899, 0.9859], ["Ga", 0.0353, 0.7389, 0.0076], ["In", 0.2869, 0.4846, 0.0055], ["Ga", 0.4745, 0.2687, 0.0034], ["In", 0.7716, 0.9925, 0.0072], ["Ga", 0.5507, 0.7448, 0.0012], ["In", 0.7438, 0.4872, 0.989], ["O", 0.0281, 0.5386, 0.9091], ["P", 0.1974, 0.7291, 0.8722], ["Al", 0.4779, 0.8538, 0.7771], ["O", 0.6479, 0.2212, 0.5618], ["N", 0.5377, 0.3214, 0.7863], ["O", 0.4718, 0.7427, 0.8147], ["P", 0.676, 0.9999, 0.6512], ["O", 0.4416, 0.8401, 0.5459], ["Al", 0.7641, 0.6499, 0.8235], ["Al", 0.906, 0.2982, 0.7429], ["O", 0.8242, 0.5536, 0.5683], ["O", 0.6371, 0.6368, 0.849], ["N", 0.713, 0.7033, 0.7729], ["P", 0.6413, 0.1481, 0.9433], ["N", 0.5491, 0.6871, 0.6535], ["N", 0.8385, 0.8964, 0.7487], ["O", 0.2464, 0.7189, 0.7417], ["N", 0.8815, 0.3598, 0.963], ["O", 0.6008, 0.9728, 0.5356], ["O", 0.2991, 0.8073, 0.9858], ["P", 0.1511, 0.4537, 0.7985], ["O", 0.9523, 0.6448, 0.6235], ["O", 0.966, 0.0211, 0.6791], ["N", 0.9433, 0.9407, 0.8201], ["Al", 0.838, 0.9754, 0.6986], ["N", 0.1723, 0.0859, 0.9317], ["Al", 0.653, 0.1064, 0.5234], ["N", 0.1605, 0.1228, 0.4637], ["O", 0.957, 0.1485, 0.9232], ["N", 0.3752, 0.9605, 0.7945], ["O", 0.2806, 0.6916, 0.5435], ["Al", 0.1078, 0.6747, 0.7557], ["O", 0.3611, 0.7578, 0.6309], ["O", 0.6166, 0.6182, 0.9744], ["Al", 0.2017, 0.0563, 0.5929], ["O", 0.8281, 0.7723, 0.8448], ["P", 0.647, 0.5971, 0.7498], ["O", 0.3697, 0.3673, 0.4711], ["N", 0.7133, 0.2643, 0.6429], ["O", 0.2965, 0.0725, 0.8655], ["P", 0.0349, 0.1251, 0.6656], ["O", 0.0033, 0.768, 0.7721], ["N", 0.602, 0.1426, 0.4737], ["O", 0.4765, 0.5453, 0.5081], ["P", 0.4245, 0.6386, 0.6392], ["O", 0.9696, 0.1804, 0.7593], ["N", 0.4361, 0.8068, 0.7233], ["P", 0.6892, 0.2181, 0.6894], ["O", 0.2678, 0.9905, 0.7285], ["P", 0.8165, 0.4477, 0.4923], ["Al", 0.8476, 0.2521, 0.9191], ["O", 0.2532, 0.8343, 0.8543], ["P", 0.0887, 0.4531, 0.7129], ["P", 0.8489, 0.561, 0.6117], ["Al", 0.6118, 0.9858, 0.835], ["Al", 0.9175, 0.4127, 0.8343], ["O", 0.4981, 0.2936, 0.8663], ["O", 0.856, 0.3718, 0.7868], ["O", 0.7581, 0.2839, 0.7244], ["O", 0.175, 0.4176, 0.6815], ["O", 0.7155, 0.1453, 0.9814], ["P", 0.0772, 0.1784, 0.9405], ["O", 0.4993, 0.9311, 0.868], ["O", 0.4612, 0.9347, 0.4792], ["N", 0.4507, 0.5322, 0.833], ["Al", 0.3869, 0.5855, 0.5467], ["O", 0.952, 0.2257, 0.6615], ["O", 0.0645, 0.6103, 0.5623], ["O", 0.0686, 0.7335, 0.8654], ["O", 0.8107, 0.0788, 0.5219], ["O", 0.4699, 0.6815, 0.8885], ["O", 0.006, 0.8179, 0.5795], ["O", 0.1594, 0.0773, 0.5431], ["O", 0.0668, 0.3924, 0.8254], ["Al", 0.5058, 0.6051, 0.9346], ["O", 0.5147, 0.8005, 0.9512], ["O", 0.6069, 0.0277, 0.9327], ["P", 0.5709, 0.2578, 0.8317], ["N", 0.2422, 0.9039, 0.5922], ["O", 0.2127, 0.1189, 0.7819], ["O", 0.1587, 0.6476, 0.9838], ["O", 0.1218, 0.1505, 0.699], ["O", 0.3156, 0.1522, 0.6041], ["O", 0.3885, 0.3866, 0.7304], ["Al", 0.8651, 0.3044, 0.6274], ["P", 0.0374, 0.7042, 0.5924], ["O", 0.794, 0.8745, 0.9594], ["P", 0.9594, 0.8926, 0.7757], ["O", 0.7137, 0.1981, 0.9087], ["O", 0.8773, 0.5605, 0.8417], ["O", 0.0939, 0.0996, 0.6258], ["O", 0.0664, 0.1777, 0.9873], ["N", 0.6826, 0.5733, 0.7061], ["P", 0.5287, 0.8811, 0.5147], ["Al", 0.2853, 0.851, 0.7163], ["O", 0.7915, 0.9734, 0.4549], ["O", 0.2115, 0.7539, 0.9202], ["P", 0.137, 0.1634, 0.5093], ["O", 0.9464, 0.4742, 0.4916], ["N", 0.7179, 0.0831, 0.6914], ["P", 0.6418, 0.5792, 0.6598], ["O", 0.8764, 0.4517, 0.635], ["N", 0.2824, 0.4408, 0.8097], ["O", 0.3772, 0.3623, 0.9755], ["O", 0.1443, 0.4029, 0.7539], ["O", 0.3566, 0.3352, 0.6406], ["Al", 0.3273, 0.3599, 0.5226], ["N", 0.6745, 0.0633, 0.6097], ["O", 0.5573, 0.9488, 0.6592], ["O", 0.6004, 0.7817, 0.4999], ["O", 0.5753, 0.1286, 0.8258], ["P", 0.7112, 0.8392, 0.758], ["O", 0.3493, 0.6157, 0.9541], ["O", 0.5027, 0.5834, 0.7537], ["P", 0.3925, 0.2552, 0.6064], ["Al", 0.5471, 0.82, 0.6845], ["Al", 0.2913, 0.8416, 0.5412], ["O", 0.5247, 0.4639, 0.9244], ["O", 0.7517, 0.6249, 0.6367], ["Al", 0.4342, 0.45, 0.7835], ["O", 0.7715, 0.9119, 0.655], ["O", 0.2196, 0.2629, 0.5168], ["O", 0.4234, 0.5768, 0.599], ["O", 0.3211, 0.4301, 0.8891], ["O", 0.9141, 0.9034, 0.8965], ["N", 0.7989, 0.3162, 0.4983], ["O", 0.9017, 0.3488, 0.8823], ["Al", 0.9947, 0.4067, 0.9227], ["P", 0.237, 0.8141, 0.6269], ["O", 0.6954, 0.302, 0.8329], ["O", 0.5931, 0.4743, 0.6431], ["P", 0.3003, 0.101, 0.9114], ["O", 0.8823, 0.2555, 0.5806], ["Al", 0.9593, 0.6386, 0.8812], ["O", 0.0477, 0.9613, 0.7526], ["O", 0.3412, 0.2212, 0.9165], ["O", 0.6676, 0.8263, 0.7146], ["P", 0.3166, 0.0528, 0.7661], ["Al", 0.3533, 0.9444, 0.8489], ["O", 0.4066, 0.3126, 0.5655], ["P", 0.6423, 0.1911, 0.6069], ["Al", 0.3893, 0.6579, 0.7249], ["Al", 0.7033, 0.3596, 0.7831], ["N", 0.3641, 0.5771, 0.6771], ["O", 0.1538, 0.7103, 0.6209], ["N", 0.6243, 0.9085, 0.7856], ["O", 0.0012, 0.8249, 0.9602], ["N", 0.1425, 0.6143, 0.4733], ["O", 0.0754, 0.5812, 0.7152], ["O", 0.6833, 0.5074, 0.7816], ["N", 0.3667, 0.002, 0.9353], ["O", 0.11, 0.5761, 0.795], ["O", 0.2138, 0.8567, 0.6698], ["P", 0.8565, 0.8984, 0.8524], ["O", 0.8682, 0.706, 0.9187], ["N", 0.2499, 0.6159, 0.8593], ["Al", 0.3279, 0.4255, 0.6814], ["O", 0.5659, 0.2421, 0.7005], ["O", 0.27, 0.4857, 0.5401], ["O", 0.2313, 0.8763, 0.4963], ["O", 0.8251, 0.8546, 0.5141], ["Al", 0.4968, 0.9267, 0.9242], ["O", 0.5415, 0.2297, 0.9516], ["Al", 0.1718, 0.5949, 0.5261], ["Al", 0.4706, 0.2617, 0.74], ["Al", 0.0906, 0.106, 0.7499], ["P", 0.8916, 0.8247, 0.9354], ["P", 0.2585, 0.7083, 0.9613], ["P", 0.8545, 0.9685, 0.4957], ["P", 0.5086, 0.6517, 0.8458], ["Al", 0.4312, 0.3484, 0.9162], ["O", 0.9737, 0.3978, 0.7111], ["O", 0.1027, 0.3023, 0.927], ["O", 0.4037, 0.137, 0.7492], ["O", 0.513, 0.2117, 0.6201], ["O", 0.0179, 0.2124, 0.5131], ["O", 0.9813, 0.9871, 0.4899], ["Al", 0.8824, 0.2205, 0.5314], ["O", 0.7475, 0.9676, 0.8574], ["P", 0.3233, 0.5077, 0.8528]]}, "structure_after_r2scan": {"lattice_angstrom": [[11.782, 0.0, 0.0], [0.0, 11.782, 0.0], [0.0, 0.0, 32.917]], "sites_fractional": [["Ga", 0.0452, 0.0222, 0.4414], ["In", 0.2545, 0.244, 0.4381], ["Ga", 0.0278, 0.5285, 0.4476], ["In", 0.2249, 0.7483, 0.4518], ["Ga", 0.528, 0.0213, 0.4416], ["In", 0.7216, 0.2342, 0.4456], ["Ga", 0.4583, 0.4766, 0.4582], ["In", 0.7407, 0.7724, 0.458], ["As", 0.1136, 0.3805, 0.401], ["As", 0.3951, 0.1239, 0.3967], ["As", 0.1167, 0.8713, 0.3981], ["As", 0.3843, 0.63, 0.4088], ["As", 0.6033, 0.386, 0.4061], ["As", 0.8925, 0.1354, 0.4033], ["As", 0.6201, 0.871, 0.3977], ["As", 0.8785, 0.6385, 0.4089], ["Ga", 0.0006, 0.2545, 0.3576], ["In", 0.2525, 0.9992, 0.3568], ["Ga", 0.9934, 0.7487, 0.3584], ["In", 0.2561, 0.5063, 0.3603], ["Ga", 0.5056, 0.2573, 0.3574], ["In", 0.7589, 0.0048, 0.3597], ["Ga", 0.498, 0.747, 0.359], ["In", 0.7506, 0.5042, 0.3619], ["As", 0.1151, 0.125, 0.3132], ["As", 0.385, 0.375, 0.3132], ["As", 0.1151, 0.625, 0.3132], ["As", 0.385, 0.875, 0.3132], ["As", 0.6151, 0.125, 0.3132], ["As", 0.885, 0.375, 0.3132], ["As", 0.6151, 0.625, 0.3132], ["As", 0.885, 0.875, 0.3132], ["Ga", 0.0, 0.0, 0.2684], ["In", 0.25, 0.25, 0.2684], ["Ga", 0.0, 0.5, 0.2684], ["In", 0.25, 0.75, 0.2684], ["Ga", 0.5, 0.0, 0.2684], ["In", 0.75, 0.25, 0.2684], ["Ga", 0.5, 0.5, 0.2684], ["In", 0.75, 0.75, 0.2684], ["As", 0.1151, 0.375, 0.2237], ["As", 0.385, 0.125, 0.2237], ["As", 0.1151, 0.875, 0.2237], ["As", 0.385, 0.625, 0.2237], ["As", 0.6151, 0.375, 0.2237], ["As", 0.885, 0.125, 0.2237], ["As", 0.6151, 0.875, 0.2237], ["As", 0.885, 0.625, 0.2237], ["Ga", 0.0, 0.25, 0.179], ["In", 0.25, 0.0, 0.179], ["Ga", 0.0, 0.75, 0.179], ["In", 0.25, 0.5, 0.179], ["Ga", 0.5, 0.25, 0.179], ["In", 0.75, 0.0, 0.179], ["Ga", 0.5, 0.75, 0.179], ["In", 0.75, 0.5, 0.179], ["As", 0.1151, 0.125, 0.1342], ["As", 0.385, 0.375, 0.1342], ["As", 0.1151, 0.625, 0.1342], ["As", 0.385, 0.875, 0.1342], ["As", 0.6151, 0.125, 0.1342], ["As", 0.885, 0.375, 0.1342], ["As", 0.6151, 0.625, 0.1342], ["As", 0.885, 0.875, 0.1342], ["Ga", 0.0045, 0.9985, 0.0912], ["In", 0.2496, 0.2441, 0.0878], ["Ga", 0.9985, 0.5034, 0.0899], ["In", 0.2559, 0.7477, 0.0885], ["Ga", 0.496, 0.0017, 0.089], ["In", 0.7441, 0.2503, 0.0899], ["Ga", 0.5053, 0.4973, 0.0903], ["In", 0.7584, 0.7413, 0.0891], ["As", 0.1104, 0.3805, 0.0465], ["As", 0.3714, 0.107, 0.0409], ["As", 0.1229, 0.8828, 0.0453], ["As", 0.4007, 0.6241, 0.0467], ["As", 0.6123, 0.3715, 0.0428], ["As", 0.8837, 0.1211, 0.0502], ["As", 0.6185, 0.8685, 0.0478], ["As", 0.8819, 0.6115, 0.0387], ["Ga", 0.9629, 0.276, 0.0085], ["In", 0.2456, 0.9758, 0.9852], ["Ga", 0.0332, 0.7279, 0.0079], ["In", 0.2789, 0.4743, 0.0068], ["Ga", 0.467, 0.2603, 0.0048], ["In", 0.7665, 0.9801, 0.0068], ["Ga", 0.5425, 0.7325, 0.9991], ["In", 0.7433, 0.4782, 0.9893], ["O", 0.0187, 0.5219, 0.9052], ["P", 0.1906, 0.7079, 0.8706], ["Al", 0.471, 0.8259, 0.7775], ["O", 0.6457, 0.1946, 0.5606], ["N", 0.5364, 0.2953, 0.7876], ["O", 0.4702, 0.7171, 0.8157], ["P", 0.6664, 0.9642, 0.6473], ["O", 0.4437, 0.8198, 0.5433], ["Al", 0.7585, 0.6193, 0.8216], ["Al", 0.8956, 0.2624, 0.7441], ["O", 0.8269, 0.5111, 0.5687], ["O", 0.6347, 0.6116, 0.8494], ["N", 0.7065, 0.6815, 0.7724], ["P", 0.626, 0.1362, 0.9452], ["N", 0.5439, 0.6542, 0.654], ["N", 0.8317, 0.8686, 0.7462], ["O", 0.239, 0.6891, 0.7421], ["N", 0.8781, 0.3507, 0.9641], ["O", 0.6048, 0.9481, 0.531], ["O", 0.2898, 0.7925, 0.9829], ["P", 0.1461, 0.4237, 0.7987], ["O", 0.9523, 0.6048, 0.6239], ["O", 0.9583, 0.9851, 0.6775], ["N", 0.9307, 0.908, 0.8178], ["Al", 0.8283, 0.9378, 0.6942], ["N", 0.1571, 0.0671, 0.9303], ["Al", 0.6567, 0.0831, 0.5223], ["N", 0.164, 0.1062, 0.4641], ["O", 0.943, 0.1324, 0.929], ["N", 0.3689, 0.9336, 0.7941], ["O", 0.2801, 0.6711, 0.5447], ["Al", 0.0998, 0.643, 0.7552], ["O", 0.3568, 0.7274, 0.6318], ["O", 0.6046, 0.6014, 0.9734], ["Al", 0.1982, 0.0286, 0.5929], ["O", 0.8331, 0.7342, 0.8474], ["P", 0.6433, 0.5737, 0.7495], ["O", 0.368, 0.3494, 0.4723], ["N", 0.7079, 0.2282, 0.6411], ["O", 0.2862, 0.0556, 0.8643], ["P", 0.0283, 0.0899, 0.6656], ["O", 0.9926, 0.7356, 0.7699], ["N", 0.6093, 0.1236, 0.4721], ["O", 0.4732, 0.5216, 0.5105], ["P", 0.4181, 0.607, 0.6402], ["O", 0.9632, 0.1488, 0.7622], ["N", 0.4297, 0.7764, 0.7238], ["P", 0.6856, 0.1814, 0.6877], ["O", 0.2723, 0.9648, 0.726], ["P", 0.8228, 0.4308, 0.4932], ["Al", 0.8394, 0.2408, 0.9224], ["O", 0.2466, 0.8152, 0.8546], ["P", 0.0844, 0.4179, 0.7138], ["P", 0.8473, 0.523, 0.6123], ["Al", 0.6057, 0.9592, 0.8348], ["Al", 0.9136, 0.3849, 0.8349], ["O", 0.4789, 0.2607, 0.8664], ["O", 0.8446, 0.3354, 0.7888], ["O", 0.7621, 0.2428, 0.7193], ["O", 0.1701, 0.3824, 0.6821], ["O", 0.688, 0.1291, 0.9858], ["P", 0.0677, 0.1633, 0.9416], ["O", 0.49, 0.9128, 0.8673], ["O", 0.4599, 0.9163, 0.4763], ["N", 0.4468, 0.507, 0.8333], ["Al", 0.3817, 0.5619, 0.5482], ["O", 0.9469, 0.1907, 0.6614], ["O", 0.0543, 0.6055, 0.5586], ["O", 0.063, 0.7119, 0.8624], ["O", 0.8132, 0.0582, 0.5208], ["O", 0.4684, 0.6558, 0.8896], ["O", 0.9893, 0.7979, 0.59], ["O", 0.1567, 0.0534, 0.5432], ["O", 0.0611, 0.361, 0.8251], ["Al", 0.4973, 0.5738, 0.9349], ["O", 0.5096, 0.7977, 0.9517], ["O", 0.5972, 0.0187, 0.93], ["P", 0.5627, 0.2324, 0.8344], ["N", 0.2416, 0.8769, 0.593], ["O", 0.2057, 0.0861, 0.781], ["O", 0.1532, 0.6309, 0.9842], ["O", 0.1123, 0.1147, 0.6999], ["O", 0.3108, 0.1266, 0.6027], ["O", 0.3869, 0.3595, 0.7316], ["Al", 0.8602, 0.2692, 0.6278], ["P", 0.0288, 0.6819, 0.5946], ["O", 0.7922, 0.8614, 0.9589], ["P", 0.9511, 0.8609, 0.7736], ["O", 0.704, 0.1921, 0.9138], ["O", 0.8711, 0.5311, 0.8394], ["O", 0.0916, 0.0669, 0.6264], ["O", 0.0689, 0.1698, 0.9885], ["N", 0.6828, 0.55, 0.7062], ["P", 0.528, 0.8593, 0.511], ["Al", 0.2787, 0.8222, 0.7169], ["O", 0.798, 0.9513, 0.4543], ["O", 0.2005, 0.7266, 0.9188], ["P", 0.1389, 0.1428, 0.5102], ["O", 0.9527, 0.4536, 0.4904], ["N", 0.7086, 0.0451, 0.6877], ["P", 0.6383, 0.5479, 0.6602], ["O", 0.8709, 0.4161, 0.6372], ["N", 0.2776, 0.4146, 0.8106], ["O", 0.3661, 0.3496, 0.9766], ["O", 0.1441, 0.371, 0.7545], ["O", 0.3543, 0.3028, 0.6425], ["Al", 0.3247, 0.3412, 0.5239], ["N", 0.6644, 0.0302, 0.6064], ["O", 0.5476, 0.913, 0.6554], ["O", 0.5967, 0.7584, 0.4952], ["O", 0.5804, 0.1052, 0.8272], ["P", 0.7034, 0.816, 0.7567], ["O", 0.3437, 0.5977, 0.9542], ["O", 0.5016, 0.5553, 0.7534], ["P", 0.3882, 0.2284, 0.6066], ["Al", 0.5386, 0.7897, 0.6837], ["Al", 0.2934, 0.8201, 0.5419], ["O", 0.5197, 0.4347, 0.9241], ["O", 0.7466, 0.5895, 0.6349], ["Al", 0.4285, 0.421, 0.7846], ["O", 0.7612, 0.875, 0.6506], ["O", 0.2216, 0.2401, 0.5195], ["O", 0.4167, 0.545, 0.6002], ["O", 0.3142, 0.4142, 0.8903], ["O", 0.9119, 0.8799, 0.8951], ["N", 0.8016, 0.2999, 0.5002], ["O", 0.8946, 0.3275, 0.8832], ["Al", 0.9878, 0.3929, 0.9223], ["P", 0.2331, 0.7853, 0.6272], ["O", 0.6811, 0.2886, 0.8402], ["O", 0.5884, 0.4407, 0.6461], ["P", 0.2847, 0.0844, 0.9102], ["O", 0.8844, 0.2242, 0.581], ["Al", 0.9469, 0.6236, 0.8783], ["O", 0.0439, 0.9282, 0.7522], ["O", 0.3213, 0.2053, 0.9171], ["O", 0.6591, 0.802, 0.7135], ["P", 0.3123, 0.0257, 0.7651], ["Al", 0.3441, 0.9264, 0.8488], ["O", 0.4023, 0.294, 0.5673], ["P", 0.6365, 0.1594, 0.6051], ["Al", 0.3827, 0.6279, 0.7257], ["Al", 0.6945, 0.3425, 0.7909], ["N", 0.3569, 0.5468, 0.678], ["O", 0.1507, 0.681, 0.62], ["N", 0.6174, 0.8859, 0.7843], ["O", 0.9998, 0.8135, 0.9604], ["N", 0.1431, 0.6027, 0.4728], ["O", 0.0703, 0.5461, 0.7155], ["O", 0.6842, 0.488, 0.7827], ["N", 0.3545, 0.9873, 0.9339], ["O", 0.1027, 0.5449, 0.7946], ["O", 0.2073, 0.8254, 0.6701], ["P", 0.8512, 0.8654, 0.8522], ["O", 0.8672, 0.6869, 0.9216], ["N", 0.2477, 0.5976, 0.8565], ["Al", 0.3229, 0.3945, 0.6824], ["O", 0.5641, 0.2082, 0.7009], ["O", 0.2617, 0.4663, 0.5401], ["O", 0.2316, 0.8582, 0.4977], ["O", 0.8281, 0.8343, 0.5142], ["Al", 0.4878, 0.9173, 0.9232], ["O", 0.5221, 0.2137, 0.9519], ["Al", 0.1683, 0.5799, 0.5261], ["Al", 0.4712, 0.2346, 0.7403], ["Al", 0.0816, 0.0742, 0.7508], ["P", 0.8896, 0.8078, 0.936], ["P", 0.2516, 0.69, 0.9602], ["P", 0.8584, 0.9473, 0.4955], ["P", 0.5062, 0.6259, 0.8468], ["Al", 0.4188, 0.3246, 0.9177], ["O", 0.97, 0.3615, 0.7137], ["O", 0.0918, 0.285, 0.9257], ["O", 0.3986, 0.1148, 0.7516], ["O", 0.5078, 0.1803, 0.6185], ["O", 0.0199, 0.1925, 0.5126], ["O", 0.9852, 0.9662, 0.49], ["Al", 0.8848, 0.1991, 0.5314], ["O", 0.7379, 0.9264, 0.8574], ["P", 0.318, 0.4867, 0.8528]]}, "definitions": "The barrier for holes is the channel's valence edge less the insulator's, and that for electrons is the insulator's conduction edge less the channel's. By our own rule, the glass's valence edge passes over one filled level for every 20 anions, which in oxides usually puts it 0.2 to 0.7 eV under the highest, and with nitrogen can put it further. Its conduction edge passes over up to as many empty levels that are spread over fewer than ten atoms.", "run_times": ["r²SCAN and HSE06 on the channel's crystal in our DFT code (8 atoms): 279 s on 16 vCPUs (AMD EPYC).", "melt, quench and vibrations of the glass with PET-MAD, 6 runs (118 atoms): 2,009 to 2,146 s each on 4 vCPUs (AMD EPYC).", "r²SCAN relaxation of the glass in our DFT code, 6 runs (118 atoms): 98 to 514 s each on 16 vCPUs (AMD EPYC, Intel Xeon).", "levels of the glass in our DFT code, once with HSE06 and twice with dielectric-dependent PBE0, 6 runs (118 atoms): 332 to 387 s each on 16 vCPUs (AMD EPYC, Intel Xeon).", "melt and quench of the insulator on the channel with PET-MAD, 10 runs (268 atoms): 627 to 3,423 s each on 16 vCPUs (AMD EPYC, Intel Xeon).", "r²SCAN relaxation of the stack in our DFT code, 10 runs (268 atoms): 294 to 1,040 s each on 16 vCPUs (AMD EPYC, Intel Xeon)."]}